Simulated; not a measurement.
{"subject": "Segregation of O as an interstitial to the coincidence interface of Al3Sc(111) with Ru(0001)", "series": ["Guests as interstitials at the coincidence interface of Al3Sc(111) with Ru(0001), in which the guest changes", "O as an interstitial at the interfaces of Al3Sc (L12), in which the other material or the faces that meet changes"], "method": "Plane-wave PAW r²SCAN, at a cutoff of 540 eV, with no spin–orbit coupling, zero-point energy or entropy. The periodic cell has 124 sites and one guest for every 0.87 nm² of the interface, 10.0 Å from its images. Its size is fixed, and its second interface, whose atoms are held, is 14.1 Å away across the Al3Sc. The learned potential PET-MAD proposed forms at the interface from 66 starts. r²SCAN relaxed 6 of those forms, mostly the likeliest to be lowest. The perfect crystal, in a cell of 108 sites, was searched likewise. Throughout, the perfect crystal included, the guest is an added atom. It may prefer another sort of site, which isn't compared here. A guest beside a vacancy wasn't tried, and a large one may lie lower there. Nor was it tried on the sites of the Ru or inside that, where it may lie lower. Relaxations ran to 0.015 eV/Å, looser than the program's default, on 4 k-points with a Gaussian smearing of 0.25 eV. Each energy is a single point on 27 k-points, at a smearing of 0.15 eV, with a search for lower electronic states, extrapolated to no smearing. In those the program solves a few k-points and interpolates to the rest, which isn't its default, and the search's trials take a coarser mesh. The other cells' meshes are about as dense. The other methods are such single points on r²SCAN's lowest structures, scaled to their own volume of Al3Sc: PBEsol (510 eV, lengths × 0.9961) and RPBE (510 eV, lengths × 1.0128). Neighbours are an element's atoms up to 1.25 times as far as its nearest. A Bader charge is left out where the program warned that the basins are ill-defined. A segregation energy is a form's energy less that of the guest's lowest form in the perfect crystal, so a negative one means that the interface binds it. Whether the guest would dissolve or precipitate isn't tested.", "known_errors": "In our tests on 6 cases at interfaces, twice the area moved the lowest segregation energy by 0.04 eV on average (8% of the mean size, and at most 0.11 eV), and the change in the work of separation by 0.07 eV on average (8% of the mean size, and at most 0.18 eV). Harder searches on other potentials found a form over 0.05 eV lower, in the bulk or at the interface, in none of 20 random cases, and on the faces in 4 of 20. None of those tests had a compound wire or SiO2. An added guest in a conducting compound has many forms. ", "lab_check": "Too few measurements could be compared to pass or fail our segregation energies at interfaces. Against the only one, a loosely measured enthalpy at Al's interface with Al₂O₃, r²SCAN bound the guest too weakly, by 57% of the measured size.", "clean_interface": {"method": "r²SCAN", "surface_cells_of_wire_and_partner": [3, 13], "angle_between_their_shortest_lattice_vectors_deg": 16.1, "wire_strain_percent": 0, "partner_principal_strains_percent": [2.7, 2.7], "wire_thickness_A": 14.1, "partner_thickness_A": 8.5, "wire_atoms_in_a_full_layer": 12, "wire_atoms_added_at_the_interface": 0, "wires_outer_layers": [{"atoms": 12, "spacing_from_the_partners_first_layer_A": 2.17}], "pairs_across_the_interface": {"Al-Ru": {"shortest_A": 2.42, "within_3.2_A": {"pairs_per_nm2": 31.1, "mean_A": 2.71}}, "Sc-Ru": {"shortest_A": 2.45, "within_3.79_A": {"pairs_per_nm2": 15.0, "mean_A": 3.11}}}, "work_of_separation_J_m2": 3.97, "work_of_parting_one_layer_within_the_wire_J_m2": 2.54, "found_by": "learned potentials' searches over translations and the number of the wire's formula units, with the lowest forms relaxed in r²SCAN. The orientation and termination were chosen, and the interface was kept sharp."}, "in_the_perfect_crystal": [{"form": "interstitial", "r²SCAN": {"nearest_site_of_the_clean_cell_A": 1.7, "guest_to_neighbours_A": {"Al": [1.82, 1.82, 1.82], "Sc": [2.12]}, "guest_Voronoi_volume_A3": 10.5, "largest_move_of_the_host_A": 0.13, "guest_Bader_charge_e": -1.87}}, {"form": "interstitial", "r²SCAN": {"nearest_site_of_the_clean_cell_A": 1.53, "guest_to_neighbours_A": {"Al": [1.76, 1.76], "Sc": [2.21, 2.21]}, "guest_Voronoi_volume_A3": 10.5, "largest_move_of_the_host_A": 0.24, "guest_Bader_charge_e": -1.8, "above_the_lowest_eV": 0.36}}], "at_the_interface": [{"form": "interstitial, 1.9 Å from the plane", "such_places_per_nm2": 3.46, "r²SCAN": {"nearest_site_of_the_clean_cell_A": 1.68, "guest_to_neighbours_A": {"Al": [1.82, 1.86, 1.87], "Sc": [2.11]}, "guest_Voronoi_volume_A3": 10.5, "largest_move_of_the_host_A": 0.17, "segregation_energy_eV": -0.55}}, {"form": "interstitial, 1.8 Å from the plane", "such_places_per_nm2": 3.46, "r²SCAN": {"nearest_site_of_the_clean_cell_A": 1.67, "guest_to_neighbours_A": {"Al": [1.83, 1.84, 1.86], "Sc": [2.1]}, "guest_Voronoi_volume_A3": 10.7, "largest_move_of_the_host_A": 0.21, "guest_Bader_charge_e": -1.84, "segregation_energy_eV": -0.5}}, {"form": "interstitial, 2.8 Å from the plane", "such_places_per_nm2": 3.46, "r²SCAN": {"nearest_site_of_the_clean_cell_A": 1.68, "guest_to_neighbours_A": {"Al": [1.83, 1.83], "Sc": [2.11, 2.12]}, "guest_Voronoi_volume_A3": 10.6, "largest_move_of_the_host_A": 0.31, "segregation_energy_eV": -0.36}}, {"form": "interstitial, 2.3 Å from the plane", "such_places_per_nm2": 3.46, "r²SCAN": {"nearest_site_of_the_clean_cell_A": 1.58, "guest_to_neighbours_A": {"Al": [1.78, 1.8], "Sc": [2.13, 2.2]}, "guest_Voronoi_volume_A3": 10.8, "largest_move_of_the_host_A": 0.31, "segregation_energy_eV": -0.33}}, {"form": "interstitial, 2.3 Å from the plane", "such_places_per_nm2": 3.46, "r²SCAN": {"nearest_site_of_the_clean_cell_A": 1.52, "guest_to_neighbours_A": {"Al": [1.79, 1.79], "Sc": [2.15, 2.26]}, "guest_Voronoi_volume_A3": 11.0, "largest_move_of_the_host_A": 0.36, "segregation_energy_eV": -0.3}}, {"form": "interstitial, 2.5 Å from the plane", "such_places_per_nm2": 3.46, "r²SCAN": {"nearest_site_of_the_clean_cell_A": 1.42, "guest_to_neighbours_A": {"Al": [1.83, 1.84, 2.03], "Sc": [2.26, 2.44]}, "guest_Voronoi_volume_A3": 10.8, "largest_move_of_the_host_A": 0.69, "guest_Bader_charge_e": -1.86, "segregation_energy_eV": -0.2}}], "lowest_form": {"segregation_energy_eV": {"r²SCAN": -0.55, "PBEsol": -0.53, "RPBE": -0.46}, "agreement": "The methods agree on the sign. In r²SCAN, PBEsol and RPBE the interface binds the guest. They span 0.09 eV, or 16% of the largest."}, "cohesion": {"method": "The cell is parted between its two materials by 13 Å of vacuum, with a dipole correction, and relaxed. The change in the work of separation is the guest's energy on the faces less that in its lowest form at the interface (Rice and Wang's measure), so a positive one strengthens it and a negative one embrittles it. This is ideal brittle parting, with no plasticity, and it matters only as far as the guest gathers there. r²SCAN relaxed 3 of the potential's forms on the faces. The two materials stay joined at the cell's second interface.", "lab_check": "This sort missed its lab check, of the sign of a guest's effect on adhesion. With the guest in the lowest form that counted on either face, r²SCAN (in some cases r²SCAN+rVV10) had the right sign in 12 of 13 cases where it lowers a measured adhesion, and in 6 of 11 where it raises one (3 of 11 before we found values on oxides' faces unsound, and stopped counting them). With the guest kept on the wire's face those were 9 of 13 and 9 of 11. Most of the measurements are loose, and a bare face can be far more reactive than a real one.", "doubts": ["Some of these results are doubtful; see the notes after them."], "with_the_guest_on_the_face_of_the_wire": {"form": "added, 0.8 Å beyond the outermost plane of the face of Al3Sc", "r²SCAN": {"guest_to_neighbours_A": {"Al": [1.82, 1.82], "Sc": [2.03]}, "largest_move_of_the_host_A": 0.11, "guest_Bader_charge_e": -1.7, "change_in_work_function_eV": -0.03, "segregation_energy_eV": -1.68}, "change_in_work_of_separation_eV_per_guest": {"r²SCAN": -1.13, "PBEsol": -1.1, "RPBE": -1.13}, "at_this_coverage": {"r²SCAN": {"J_m2": -0.21, "percent_of_the_clean_work": -5.3}}, "agreement": "The methods agree on the sign. In r²SCAN, PBEsol and RPBE it lowers the work of separation of the interface. They span 0.03 eV, or 3% of the largest."}, "with_the_guest_on_the_face_of_the_other_material": {"form": "added, 1.1 Å beyond the outermost plane of the face of Ru", "r²SCAN": {"guest_to_neighbours_A": {"Ru": [1.99, 1.99, 1.99]}, "largest_move_of_the_host_A": 0.13, "guest_Bader_charge_e": -0.93, "change_in_work_function_eV": 0.08, "segregation_energy_eV": -0.16}, "change_in_work_of_separation_eV_per_guest": {"r²SCAN": 0.4, "PBEsol": 0.22, "RPBE": 0.28}, "at_this_coverage": {"r²SCAN": {"J_m2": 0.07, "percent_of_the_clean_work": 1.9}}, "agreement": "The methods agree on the sign. In r²SCAN, PBEsol and RPBE it raises the work of this parting, which isn't the easiest. They span 0.18 eV, or 45% of the largest."}, "notes_on_the_results": {"doubts": ["The clean Al3Sc parts more easily within itself, so this isn't where the joint would break, and its own atoms may also gain by staying on the other face."]}}, "structure": {"about": "The lowest form at the interface, relaxed in r²SCAN, in Å, from the guest outwards. The interface is normal to z.", "cell": [[8.669, 5.005, 0.0], [-8.669, 5.005, 0.0], [0.0, 0.0, 22.54]], "atoms": "O 0.00 0.00 0.00; Al -0.28 0.22 -1.79; Al 1.23 1.12 0.82; Al -0.50 -1.58 0.86; Sc -1.70 1.05 0.68; Al 2.49 -1.31 0.80; Al 1.18 -2.31 -1.69; Al 2.66 0.24 -1.71; Ru -0.12 1.46 2.95; Ru 0.67 -1.38 2.98; Sc -1.72 -2.39 -1.70; Al 0.01 3.42 0.77; Sc 1.30 2.77 -1.71; Al -3.12 -1.47 0.81; Al -3.12 0.21 -1.67; Al -1.64 2.72 -1.68; Ru -2.04 -0.58 2.92; Ru 2.56 0.54 2.87; Sc 1.18 -3.91 0.67; Sc 4.08 1.06 0.60; Sc 1.21 -0.63 -4.04; Al -1.68 -0.66 -4.06; Al -0.21 1.89 -4.06; Ru -2.82 2.12 2.92; Ru -1.36 -3.21 2.97; Ru 1.84 3.29 2.94; Al -4.58 1.33 0.82; Ru 3.23 -2.19 2.97; Sc 4.08 -2.26 -1.66; Al -0.21 -4.83 -1.67; Ru 0.99 0.25 5.01; Al -0.23 -3.15 -4.05; Ru -0.85 4.15 2.92; Al 2.67 1.88 -4.06; Ru 1.23 -4.03 3.13; Al -4.55 -2.26 -1.69; Ru -1.66 0.99 5.03; Ru -0.96 -1.68 5.04; Al -3.11 1.87 -4.04; Ru -4.80 0.11 2.91; Ru -4.14 -2.49 2.90; Al 2.66 -3.13 -4.04; Al 5.54 -1.47 0.82; Al 4.10 -0.65 -4.05; Al 5.55 0.18 -1.69; Ru 0.30 2.94 5.03; Ru 1.70 -2.48 5.09; Al -5.77 -1.29 0.76; Ru 5.24 -0.12 2.90; Al -3.11 -3.14 -4.06; Sc -4.56 -0.62 -4.04; Ru 3.00 2.13 4.99; Ru 3.68 -0.57 5.00; Al -6.00 0.26 -1.67; Ru -3.63 -0.95 5.02; Al -0.23 -1.48 -6.41; Al 1.22 1.02 -6.41; Sc -1.67 1.02 -6.42; Ru -0.36 -4.40 5.07; Ru -4.32 1.70 5.03; Al 6.95 0.78 0.77; Al 2.68 -1.49 -6.40; Ru -0.12 1.40 7.10; Ru 0.57 -1.26 7.11; Al -3.11 -1.48 -6.41; Al -0.22 3.52 -6.41; Ru -2.08 -0.55 7.11; Ru 2.56 0.63 7.05; Sc 1.23 -3.98 -6.41; Sc 4.11 1.02 -6.41; Ru 5.68 1.38 5.00; Al -1.66 -3.97 -6.40; Ru -2.78 2.12 7.11; Al -4.55 1.03 -6.40; Ru -1.43 -3.23 7.10; Ru 1.88 3.30 7.10; Ru 3.24 -2.10 7.10; Ru -6.30 -0.21 5.06; Sc 7.00 -0.64 -4.04; Ru 6.31 -1.35 5.01; Ru -0.83 4.05 7.10; Ru 1.23 -4.03 7.10; Al -7.44 -0.62 -4.05; Ru -4.08 -2.49 7.05; Ru -4.73 0.18 7.10; Al 5.56 -1.49 -6.41; Ru 5.20 -0.18 7.05; Al -0.22 0.17 -8.79; Al -6.01 -1.49 -6.40; Al 1.23 -2.35 -8.76; Al 2.69 0.16 -8.75; Sc -1.65 -2.31 -8.77; Sc 1.20 2.68 -8.77; Ru 1.05 0.38 9.21; Al -3.11 0.18 -8.79; Al -1.66 2.67 -8.78; Ru -0.93 -1.72 9.17; Ru -1.66 0.99 9.25; Ru 1.64 -2.47 9.17; Ru 0.32 2.99 9.17; Ru 3.56 -0.55 9.11; Ru 3.06 2.24 9.11; Ru -3.55 -1.05 9.21; Sc 4.13 -2.35 -8.77; Al -0.20 -4.81 -8.76; Al -4.57 -2.34 -8.75; Ru -0.31 -4.43 9.17; Ru -4.38 1.72 9.17; Al 5.56 0.20 -8.75; Al -6.02 0.18 -8.76; Ru 5.73 1.28 9.11; Ru -6.31 -0.14 9.17; Sc 1.29 -0.79 -11.06; Ru 6.18 -1.36 9.21; Al -0.20 1.72 -11.25; Al -1.76 -0.64 -11.25; Al 2.59 1.68 -11.12; Al -0.23 -3.09 -11.26; Al -3.03 1.90 -11.25; Al 4.28 -0.67 -11.12; Al -3.19 -3.04 -11.12; Al 2.75 -3.21 -11.26; Sc -4.68 -0.67 -11.06; Al 1.16 4.28 -11.26; Sc 7.07 -0.57 -11.06"}, "run_times": ["relaxations with the learned potential PET-MAD, which propose the guest's sites, 4 runs (108 to 124 atoms): 101 to 406 s each on 16 vCPUs (AMD EPYC, Intel Xeon).", "r²SCAN relaxation, 17 runs (108 to 125 atoms): 58 to 699 s each on 8 vCPUs (AMD EPYC, Intel Xeon).", "r²SCAN single point, with a search for lower electronic states, in the DFT code, 3 runs (108 to 109 atoms): 312 to 493 s each on 8 vCPUs (AMD EPYC).", "PBEsol stresses of the perfect crystal, for its lattice, in the DFT code (4 atoms): 5 s on 16 vCPUs (AMD EPYC).", "PBEsol single point, with a search for lower electronic states, in the DFT code, 2 runs (108 to 109 atoms): 144 to 146 s each on 8 vCPUs (AMD EPYC).", "RPBE stresses of the perfect crystal, for its lattice, in the DFT code (4 atoms): 5 s on 16 vCPUs (AMD EPYC).", "RPBE single point, with a search for lower electronic states, in the DFT code, 2 runs (108 to 109 atoms): 130 to 171 s each on 8 vCPUs (AMD EPYC).", "r²SCAN single point, with a search for lower electronic states, in the DFT code, 7 runs (124 to 125 atoms): 498 to 999 s each on 16 vCPUs (AMD EPYC, Intel Xeon).", "PBEsol single point, with a search for lower electronic states, in the DFT code, 6 runs (124 to 125 atoms): 19 to 26 s each on one H200.", "RPBE single point, with a search for lower electronic states, in the DFT code, 6 runs (124 to 125 atoms): 20 to 32 s each on one H200.", "r²SCAN single point, with a search for lower electronic states, in the DFT code, 4 runs (124 to 125 atoms): 54 to 57 s each on one H200."]}